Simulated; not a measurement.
{"formula": "Ni3In2Sn", "space_group": "P6/mmm", "property": "electron–phonon coupling and superconductivity", "method": {"name": "Harmonic phonons and their coupling to the electrons by linear response in PBEsol, with spin–orbit coupling, and then the isotropic Eliashberg equations, with an assumed μ* of 0.13, the conventional value (arXiv:cond-mat/9604124), which we take at the phonons' root mean square energy", "program": "dft", "known_error": "In our tests on 11 heavy superconductors it gave 0.4 to 3.4 times the measured transition temperatures, and typically 0.8 times."}, "notes": ["The mesh of phonons stands for a supercell 13 Å wide. The electrons' smearing of 0.4 eV, with which the phonons were calculated, can hide a weak charge-density wave. For the sums over the Fermi surface, the phonons and their coupling were interpolated onto a much denser mesh.", "A transition temperature of zero means that none was found down to 0.1 K.", "It's in PBEsol since we don't run r²SCAN's linear response with spin–orbit coupling."], "caution": "Some of these results are doubtful; see the notes after them.", "values": {"electron_phonon_coupling_lambda": 0.2, "lambda_by_the_element_that_moves": {"Ni": 0.09, "In": 0.07, "Sn": 0.04}, "three_lowest_branches_share_of_lambda_percent": 25, "most_strongly_coupled_share_of_the_zone_that_gives_half_of_lambda_percent": 42, "superconducting_temperature_K": 0.0, "superconducting_temperature_at_other_mu_star_K": {"0.10": 0, "0.16": 0}, "superconducting_temperature_anisotropic_K": 0.0, "sommerfeld_coefficient_with_phonon_enhancement_mJ_per_K2_per_mol_of_formula_units": 12, "states_of_both_spins_at_fermi_level_per_eV_per_atom": 0.68, "plasma_energy_eV": 4.9, "root_mean_square_fermi_speed_1e6_m_per_s": 0.47, "coupling_weighted_logarithmic_mean_phonon_energy_meV": 15, "coupling_weighted_root_mean_square_phonon_energy_meV": 18, "lambda_times_mean_square_phonon_energy_meV2": 67, "phonon_energy_below_which_half_of_lambda_lies_meV": 17, "highest_phonon_energy_meV": 34}, "structure": {"cell": {"a": 5.173, "c": 4.394}, "sites": [["Ni", "3f", 0.5, 0, 0], ["In", "2d", "1/3", "2/3", 0.5], ["Sn", "1a", 0, 0, 0]], "relaxed_in": "r²SCAN", "starting_structure": "a calculated one, made by putting other elements into a structure from the Materials Project or the Crystallography Open Database and relaxing it with the learned potential PET-OMat"}, "ground_state": {"method": "r²SCAN", "program": "dft", "energy_above_hull_meV_per_atom": 21, "magnetic_order": "none"}, "notes_on_the_results": {"notes": ["The values aren't for the structure given, but for the one to which it relaxes again in PBEsol without spin–orbit coupling, where its volume is 1.5% smaller.", "The density of states is averaged over much less than 0.1 eV, and a mean over that range differs from it.", "With an eighth of the points on the mesh for the Fermi surface, λ comes out within 1%. The full mesh's density of states is within 3% of the converged one. The phonons' own mesh wasn't refined. The phonons were calculated directly at none of the wavevectors that would double the primitive cell, so an instability there could be missed.", "The Fermi level lies on a narrow peak, where the density of states is 30% above its mean over about 0.2 eV either way. The smeared phonons don't feel that peak, and scattering would wash it out, so λ may be too high.", "The remaining notes are on the crystal's structure and ground state.", "Another structure of this formula, one from our own calculations in space group Pmma, lies 21 meV per atom below the crystal."]}, "run_times": {"this_property": ["PBEsol single point, 2 runs (6 atoms): 6 s (150 k-points) and 12 s (1,100 k-points) on 4 vCPUs (Intel Xeon).", "PBEsol relaxation (6 atoms, 441 k-points, 5 steps): 13 s on 4 vCPUs (Intel Xeon).", "PBEsol+SOC DFPT electron–phonon coupling with its ground state, Boltzmann resistivity and Eliashberg equations (6 atoms, 9×9×9 k-mesh, 3×3×3 q-mesh, 20×20×20 fine k- and q-mesh): 33 min on 60 vCPUs (Intel Xeon).", "Together these used 33 vCPU-hours."]}}